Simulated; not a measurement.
{"film": "amorphous In–Ga–Zn oxide (In:Ga:Zn = 1:1:4)", "defect": "an oxygen vacancy", "method": "Plane-wave PAW DFT in VASP 6.6.1, with the potentials In_d, Ga_d_GW, Zn, O and H, at 450 eV, in a periodic amorphous cell of about 72 metal atoms, made self-consistent at the one k-point (¼, ¼, ¼). Each run begins with a rough one in PBEsol, which in a charged cell gives a BRMIX warning, as it starts from neutral atoms. Every run is a single point at a structure that r²SCAN relaxed in our DFT code, in a cell that a learned potential had quenched. A defect's structure is a minimum from a search about one site. It needn't be the lowest there, nor its charge the stable one. The cell has one defect for about 100 O, and a uniform background cancels any charge. Its O are matched to the perfect film's by the least movement, which also names any vacant site, and a distance from the defect is from the nearest of that site and its H. r²SCAN and LAK are meta-GGAs, and HSE06 is a screened hybrid. A shift is a core electron's binding energy, as XPS sees it, less its element's mean in the perfect cell. An initial-state shift has no hole, and is that of the depth of r²SCAN's 1s level, for the metals too. A shift with the hole comes from the cost in total energy of taking an electron from one atom's O 1s, In 3d, Ga 2p or Zn 2p shell and out of the cell, while the valence electrons relax, without spin, and the atoms and the other core electrons are held. That cost less the 1s level's depth is set against its mean over eight O, or two atoms of that metal, drawn at random from the perfect cell, and the difference is added to the initial-state shift. A defect's cell is aligned with the perfect one on the levels of the half of the atoms that lie furthest from the defect. The atoms described are any hydroxyl's O, the nearest metal to any H on metal and, where electrons are trapped, the nearby metal or pair of metals whose spheres gain most s electrons in r²SCAN. Beside an H, those must also match the metals that hold the electrons in our DFT code. If that leaves no O or no metal, the most changed one is added, which is that within 4 Å whose 1s level the defect moves most, up or down. In, Ga and Zn count as bonded to O within 2.65, 2.35 and 2.5 Å, and to H within 2.45, 2.2 and 2.25, and H to O within 1.3.", "film's_making": "The film is modelled by 6 cubic, periodic and stoichiometric cells of 156 atoms, with no surface and no hydrogen of their own. A learned potential cooled each from a melt, at 10 K/ps from 1,900 to 700 K, at no pressure. 2 more of this film's cells were dropped for beginning to crystallise. r²SCAN relaxed the cells to zero pressure, though a cube keeps a shear stress of about 1 GPa, and aged them: it put a vacancy (neutral, and +2) or a proton at each O, or a hydride beside each metal atom, relaxed, undid that and relaxed again, and kept any form that was over 0.04 eV lower with no O–O or metal–metal bond. A wider search can still find lower ones. A sputtered or ALD film isn't made so, and its structure may differ.", "known_errors": "An initial-state shift can have the wrong sign beside a defect: in our first 450 or so defects, r²SCAN's hole added 0.4 to 1.0 eV at a hydroxyl, and took 0.3 to 1.0 eV from a metal with trapped electrons, 0.2 ± 0.1 from a hydride's metal and 0.1 ± 0.2 from an O beside a vacancy. Beside a charged defect that was alone, with no free carriers, the shifts would be roughly 0.2 eV higher for each positive charge and lower for each negative one, which can be 100% of them, and that isn't added. The few drawn atoms leave the zero of the shifts with a hole unsure by about 0.04 eV, or 8% of a shift of 0.5 eV. In five defects' cells, a cutoff of 600 eV or four k-points moved r²SCAN's shifts by at most 0.01 eV, or 2% of their mean size. Between gases, such shifts were within about 5% of those of PySCF with all electrons, though each metal had only two or three gases. No larger cell was tried, and no second code has repeated a film.", "lab_check": "Against hydroxyls' measured O 1s shifts in eight crystalline hydroxides and oxyhydroxides, r²SCAN's were 14% (0.16 eV) off on average, mostly too small, which passes our bar of 25%. LAK's and HSE06's were 12% off. In amorphous InGaZnO₄, ZnGa₂O₄ and ZnAl₂O₄, seven separations of O 1s from a metal's line, less the same in that metal's own oxide, were 92% (0.23 eV) off in r²SCAN, which misses that bar, though the sources themselves scatter by 0.1 to 0.3 eV. The shifts of metal–metal bonds in GaSe and InSe had the right sign and were 33% too small, but are too few for a test. No shift at a vacancy or a hydride was checked.", "series": "XPS shifts: oxygen vacancies in amorphous In–Ga–Zn oxide (In:Ga:Zn = 1:1:4)", "cell": {"name": "cell 2, site 110", "atoms_with_no_defect": "In12 Ga12 Zn48 O84", "side_Å": 12.43, "film's_density_g/cm³": 5.7}, "charge": "+2", "metals_about_the_vacant_site_in_the_perfect_film": "InGaZn2", "atoms_within_4_Å_of_the_defect_or_described_below,_by_their_numbers_in_this_cell,_xyz_in_Å": "the vacant site: 0.00 0.00 0.00; O 104: 1.00 0.68 -0.82; Zn 67: -0.28 -0.83 -1.50; Zn 55: 1.96 -0.17 0.80; Ga 19: -0.17 2.18 -0.64; O 136: -1.36 -1.81 -0.27; O 96: -0.72 0.42 2.13; In 2: -0.84 -1.69 1.89; O 152: -2.00 1.97 -0.35; O 110: 1.30 -1.64 1.92; O 105: -1.52 0.25 -2.73; Zn 46: 0.42 1.91 2.46; O 150: 0.27 3.14 0.81; O 84: 2.89 -1.68 -0.27; O 95: 2.34 1.25 2.13; O 133: 0.68 -1.99 -2.70; Ga 21: 2.34 1.30 -2.14; Ga 22: -2.84 1.08 -1.70; O 130: -0.26 2.78 -2.37; Ga 13: -3.18 -1.79 -0.61; O 132: -3.80 -0.09 -0.73; Zn 44: 2.04 -2.87 -1.64", "about_this_form": ["The perfect film here is a lower form of the cell, to which the search for this defect led, though the drawn atoms are the first form's."], "atoms": [{"line": "O 1s of atom 104", "is": "the most changed O within 4 Å", "neighbours_(and_how_many_O_each_metal_has)": "Ga at 1.92 Å (4 O), Ga at 1.98 Å (4 O), Zn at 2.06 Å (4 O), Zn at 2.09 Å (4 O)", "from_the_defect_Å": 1.46, "in_the_perfect_film": "Ga at 1.83 Å (4 O), Zn at 2.00 Å (4 O), Ga at 2.07 Å (5 O), Zn at 2.07 Å (5 O)", "moved_from_there_Å": 1.39, "initial-state_shift_in_r²SCAN_eV": 1.26, "of_which_the_change_from_the_perfect_film_eV": 1.3, "shift_with_the_hole_eV": {"r²SCAN": 1.28, "LAK": 1.31, "HSE06": 1.33}}, {"line": "Zn 2p of atom 55", "is": "the most changed metal within 4 Å", "neighbours": "O at 1.96, 1.98, 2.06 and 2.06 Å; nearest metal Zn at 3.08 Å", "from_the_defect_Å": 2.13, "in_the_perfect_film": "O at 2.03, 2.07, 2.07, 2.10 and 2.11 Å; nearest metal Zn at 2.97 Å", "moved_from_there_Å": 0.06, "initial-state_shift_in_r²SCAN_eV": 0.49, "of_which_the_change_from_the_perfect_film_eV": 0.7, "shift_with_the_hole_eV": {"r²SCAN": 0.56, "LAK": 0.59, "HSE06": 0.59}}], "other_atoms_within_4_Å": {"columns": "the atom (and its neighbours), its distance from the defect in Å, its initial-state shift in r²SCAN, and the change in that from the perfect film, in eV", "rows": ["Zn 67 (4 O) 1.74 0.52 0.30", "Ga 19 (4 O, was 5 O) 2.28 0.41 0.55", "O 136 (InGaZn, was In2GaZn) 2.28 0.28 0.07", "O 96 (In2Zn) 2.29 -0.65 -0.02", "In 2 (6 O) 2.67 -0.13 -0.12", "O 152 (Ga3) 2.83 0.60 0.51", "O 110 (In3Zn) 2.84 -0.04 0.17", "O 105 (Ga2Zn2) 3.13 1.06 0.17", "Zn 46 (4 O) 3.14 -0.10 0.26", "O 150 (Ga2Zn) 3.25 0.16 0.49", "O 84 (InZn3) 3.35 0.10 0.09", "O 95 (Zn4) 3.40 0.39 0.74", "O 133 (Zn4) 3.42 0.43 -0.06", "Ga 21 (4 O) 3.42 0.20 0.55", "Ga 22 (4 O) 3.48 0.58 0.15", "O 130 (Ga2Zn) 3.66 0.01 0.20", "Ga 13 (4 O) 3.70 -0.04 0.05", "O 132 (Ga2Zn) 3.87 0.24 -0.10", "Zn 44 (4 O) 3.89 0.28 0.10"]}, "initial-state_shifts_in_r²SCAN_of_the_cell's_83_O": {"mean_change_from_the_perfect_film_of_the_12_within_4_Å_eV": 0.3, "greatest_eV": {"here": 1.26, "at_the_same_sites_in_the_perfect_film": 1.23}, "number_over_+0.8_eV": {"here": 3, "at_the_same_sites_in_the_perfect_film": 2}}, "rough_addition_to_the_shifts_beside_the_defect_if_it_were_alone,_with_no_background_or_free_carriers,_as_a_point_charge_in_the_film's_calculated_static_permittivity_eV": 0.44, "mean_seconds_for_one_hole_on_16_vCPUs,_with_the_last_two_starting_from_r²SCAN's_orbitals": {"the start in PBEsol": 228, "r²SCAN": 360, "LAK": 418, "HSE06": 2659}, "run_times": ["r²SCAN ground state, with core levels and field gradients, in VASP, 2 runs (155 to 156 atoms): 490 to 546 s each on 16 vCPUs (AMD EPYC).", "single points with a core hole in r²SCAN, then LAK, then HSE06, in VASP, 2 runs (155 atoms): 3,562 to 3,770 s each on 16 vCPUs (AMD EPYC, Intel Xeon).", "LAK ground state, with core levels and field gradients, in VASP (155 atoms): 668 s on 16 vCPUs (Intel Xeon).", "HSE06 ground state, with core levels and field gradients, in VASP (155 atoms): 3,859 s on 16 vCPUs (AMD EPYC)."]}